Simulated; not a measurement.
{"formula": "Sr2InAlO5", "space_group": "Cmc2_1", "property": "electric field gradients and quadrupole couplings", "method": {"name": "r²SCAN", "program": "dft", "known_error": "In our tests on 74 crystals, 83 quadrupole couplings of various elements lay typically 10% from the measured ones, and within 25% four times in five, though small ones can be far off."}, "notes": ["The gradients are for atoms at rest. Vzz is the tensor's principal value of largest size. A coupling is the size of eQVzz/h, for the isotope's tabulated quadrupole moment Q (Stone, IAEA, INDC(NDS)-0833, 2021). A site's number counts its element's sites in the structure's order.", "Spin–orbit coupling is left out, which can move the gradients at and beside In. In our tests it moved some heavy elements' by next to nothing, and Bi's in Bi₂Se₃ by over half.", "The remaining notes are on the crystal's structure and ground state.", "The gap in r²SCAN is typically 20 to 30% too narrow, by our tests."], "caution": "Some of these results are doubtful; see the notes after them.", "values": {"sites": {"Sr1": {"Vzz_1e21_V_per_m2": -9.44, "asymmetry": 0.03, "isotope": "87Sr", "quadrupole_coupling_size_MHz": 69.6, "highest_NQR_line_MHz": 11.6}, "Sr2": {"Vzz_1e21_V_per_m2": 2.08, "asymmetry": 0.94, "isotope": "87Sr", "quadrupole_coupling_size_MHz": 15.3, "highest_NQR_line_MHz": 2.36}, "In": {"Vzz_1e21_V_per_m2": 4.23, "asymmetry": 0.9, "isotope": "115In", "quadrupole_coupling_size_MHz": 78.9, "highest_NQR_line_MHz": 12.2}, "Al": {"Vzz_1e21_V_per_m2": 2.35, "asymmetry": 0.45, "Vzz_axis": "at 78° to its shortest bond (to O)", "isotope": "27Al", "quadrupole_coupling_size_MHz": 8.31, "highest_NQR_line_MHz": 2.41}, "O1": {"Vzz_1e21_V_per_m2": 4.38, "asymmetry": 0.69, "isotope": "17O", "quadrupole_coupling_size_MHz": 2.71, "highest_NQR_line_MHz": 0.754}, "O2": {"Vzz_1e21_V_per_m2": -5.27, "asymmetry": 0.97, "isotope": "17O", "quadrupole_coupling_size_MHz": 3.26, "highest_NQR_line_MHz": 0.868}, "O3": {"Vzz_1e21_V_per_m2": 1.82, "asymmetry": 0.81, "isotope": "17O", "quadrupole_coupling_size_MHz": 1.12, "highest_NQR_line_MHz": 0.307}, "O4": {"Vzz_1e21_V_per_m2": 6.5, "asymmetry": 0.3, "isotope": "17O", "quadrupole_coupling_size_MHz": 4.02, "highest_NQR_line_MHz": 1.19}, "O5": {"Vzz_1e21_V_per_m2": 2.28, "asymmetry": 0.23, "isotope": "17O", "quadrupole_coupling_size_MHz": 1.41, "highest_NQR_line_MHz": 0.42}}}, "structure": {"cell": {"a": 3.3, "b": 14.096, "c": 10.668}, "sites": [["Sr", "4a", 0, 0.1026, 0], ["Sr", "4a", 0, 0.137, 0.3526], ["In", "4a", 0, 0.2121, 0.6424], ["Al", "4a", 0, 0.4506, 0.2368], ["O", "4a", 0, 0.043, 0.6626], ["O", "4a", 0, 0.287, 0.0092], ["O", "4a", 0, 0.3243, 0.2738], ["O", "4a", 0, 0.3596, 0.6702], ["O", "4a", 0, 0.4971, 0.8843]], "relaxed_in": "r²SCAN", "starting_structure": "a calculated one from the Alexandria database"}, "ground_state": {"method": "r²SCAN", "program": "dft", "energy_above_hull_meV_per_atom": 66, "magnetic_order": "none"}, "notes_on_the_results": {"notes": ["By Löwdin's projections, Al's p orbital along the axis of Vzz holds 0.40 electrons, and the two across it 0.42 each on average. These counts move charge from anions to cations, so they compare only between sites with like neighbours, and to about 0.03 electron. In our tests an imbalance of under 0.2 electron followed the gradient poorly.", "Where the asymmetry is near 1, Vzz's sign and axis say little."]}, "run_times": {"this_property": ["r²SCAN single point with electric field gradients (18 atoms, 180 k-points): 27 s on 4 vCPUs (AMD EPYC).", "r²SCAN single point (18 atoms, 180 k-points): 50 s on 4 vCPUs (AMD EPYC).", "Together these used 5.1 vCPU-minutes."]}}